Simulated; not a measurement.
{"formula": "BaCr2As2", "space_group": "I4/mmm", "property": "magnetocrystalline anisotropy and orbital moments", "method": {"name": "r²SCAN with spin–orbit coupling, in the projected form, by second variation, summed by tetrahedra", "program": "dft", "known_error": "On 20 ferromagnetic metals in our tests, given their measured structures and orders, it had the measured easy direction for 16 and the anisotropy constant within a factor of two for 10, but another order can reverse its sign. r²SCAN has no unique form for spins that can tilt. On 60 random magnets with small cells, in the DFT code but with smearing, older PAW data and coarser k-meshes, the spin–orbit part in its multicollinear form, which we trust less, differed from the projected form's by a median of 21%, and had the other sign for 6. In the projected form, second variation came within 10% of self-consistent runs for 56 of the 58 of those that had both."}, "notes": ["In the calculated order, spins are opposed in all of the Cr–Cr pairs at 2.95 Å and in none at 4.18 Å. The real crystal's pattern can be another.", "The anisotropy is for 0 K, and includes the dipolar energy. We haven't tested the orbital moments against measurements.", "The remaining notes are on the crystal's structure and ground state.", "r²SCAN can give a metal moments that are too large, or that the real one lacks, and can choose the wrong order.", "r²SCAN's large moments on Cr made several metals' volumes over 5% too large in our tests."], "structure": {"cell": {"a": 4.176, "c": 12.955}, "sites": [["Ba", "2a", 0, 0, 0], ["Cr", "4d", 0, 0.5, 0.25], ["As", "4e", 0, 0, 0.3596]], "relaxed_in": "r²SCAN", "starting_structure": "a calculated one from the Materials Project"}, "values": {"anisotropy_constant_MJ_per_m3": 0.68, "anisotropy_energy_meV_per_magnetic_atom": 0.24, "easy_axis": "c", "direction_is_clear_of_the_k_point_error": true, "orbital_moments_μB": {"spins along c": {"Cr": -0.012}, "spins along a": {"Cr": -0.013}}}, "measured": ["The measured direction of the moments is along c, at 2 K, by neutron diffraction, on a powder (Filsinger et al., arXiv:1701.03127, 2017).", "A measured direction is that of the real order, which may not be the calculated one, and can change with temperature."], "ground_state": {"method": "r²SCAN", "program": "dft", "energy_above_hull_meV_per_atom": 0, "magnetic_order": "antiferromagnetic"}, "notes_on_the_results": {"notes": ["Spin–orbit coupling is added to the collinear state by second variation. In r²SCAN the spin moments within atomic spheres are Cr ±3.18 μB.", "The easy axis is c. Spins at right angles to it, along a, cost 0.241 meV per magnetic atom more, so K = 0.68 MJ/m³, to within about 0.02 from the k-points and how they are summed.", "In meV per magnetic atom, the energy along a less that along c is made of +0.192 from spin–orbit coupling in second variation with smearing, +0.002 from removing the smearing and +0.048 from the dipolar fields between the atoms (without a sample's shape). Half the change in each element's spin–orbit energy is Ba +0.000, Cr +0.065, As +0.126. That splits what two elements cause together equally between them, and would add up to the first part if second order were exact.", "Orbital moments are means over a site's atoms, projected on orthogonalised (Löwdin) atomic orbitals, in second variation, and positive where parallel to the atom's spin.", "The dipolar part is summed over the spin density of the run without spin–orbit coupling. It leaves out each atom's field on itself, taking an atom to be all the points that lie nearest to it. With touching spheres as the atoms, it would be +0.052 meV per magnetic atom, in place of +0.048.", "In its projected form, r²SCAN sees the spin density only along the direction that is being tested, so a tilt of the spins away from that direction has no exchange field.", "The finest k-mesh has 1,944 points. The directions' energies are summed on it by tetrahedra, which have no smearing but converge more slowly with the k-mesh. The density, the spin and orbital moments and the elements' shares have a Gaussian smearing of 0.1 eV. The PAW data and the cutoff, of 528 eV, are the defaults of the DFT code."]}, "run_times": {"this_property": ["r²SCAN single point (10 atoms, 243 k-points, spin-polarised): 11 s on 4 vCPUs (Intel Xeon).", "NumPy and SciPy, dipolar sum over the spin density: 4 s on 4 vCPUs (Intel Xeon).", "r²SCAN single point with force-theorem magnetic anisotropy, continued from the converged state (10 atoms, 243 k-points, 1,944-point k-mesh for the non-self-consistent bands, spin-polarised): 3.6 min on 4 vCPUs (Intel Xeon).", "Together these used 16 vCPU-minutes."]}}